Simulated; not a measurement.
{"formula": "SnGeO4", "space_group": "I4_1md", "property": "lattice thermal conductivity", "of": {"temperature_K": 600}, "method": {"name": "the phonons' Boltzmann equation with three-phonon, four-phonon and isotope scattering, and wave-like tunnelling between branches, on forces from r²SCAN", "program": "The DFT code, phono3py 4.13 and FourPhonon 1.3, with our own scripts for the force constants", "known_error": "In our test of r²SCAN near 300 K on 44 crystals that are bonded in three dimensions, it lay typically 13% above single crystals' measured values and 50% above polycrystals', and one in ten was off by a factor of 2."}, "notes": ["Sn and Ge are ordered here on sites with like surroundings, over which a real sample may mix them at random. The conductivity is the ordered model's. Scattering by disorder is left out, so the disordered alloy's may be several times lower, above all where it mixes unlike masses.", "The conductivity is a mean over directions, for the perfect lattice as it is at 0 K, whether or not that survives to this temperature.", "The force constants were fitted to the forces in 118 randomly displaced supercells, with Born charges found by perturbation theory with r²SCAN.", "The strongest bonds set the cubic forces' share, which says little of a loosely held atom.", "The carriers' medians are weighted by the heat that each mode carries, and that of the free path needn't be the product of the other two. These medians follow whichever modes still carry the heat, so more scattering can raise them.", "Branches are counted from the lowest at each wavevector.", "The phonons' mesh has 686 wavevectors, and a listed mode's share of the heat is that of all its equivalent wavevectors together. The modes nearest Γ also stand for the longer waves that the mesh misses, so their shares, and those of the lowest frequencies, depend on the mesh.", "Tunnelling between branches is in the conductivity, and is left out of the shares of the heat and of the medians.", "The grains' walls are taken to scatter every phonon. The values by axis within one grain have the bulk crystal's tunnelling.", "An element's sites are numbered in the order in which the structure lists them.", "Wavevectors q are in the reciprocal axes of the conventional cell.", "The values leave out spin–orbit coupling.", "The remaining notes are on the crystal's structure and ground state.", "The gap of an oxide of Zn, Cd, In or tetravalent Sn in r²SCAN is often half the real one."], "values": {"conductivity_W_per_m_K": 8.0, "conductivity_by_axis_W_per_m_K": {"a": 6.5, "b": 6.5, "c": 11}, "isotopically_pure_conductivity_W_per_m_K": 8.0, "conductivity_in_100_nm_grains_W_per_m_K": 5.9, "conductivity_by_axis_within_one_100_nm_grain_W_per_m_K": {"a": 5.0, "b": 5.0, "c": 7.6}, "frequency_below_which_heat_is_carried_in_100_nm_grains_cm-1": {"50%": 119, "90%": 318}, "percent_of_heat_by_the_lowest_three_branches_in_100_nm_grains": 59, "lattice_thermal_diffusivity_mm2_per_s": 2.3, "isochoric_heat_capacity_MJ_per_m3_K": 3.51, "heat_carriers": {"median_free_path_nm": 19, "median_speed_km_per_s": 3.9, "median_lifetime_ps": 4.4, "percent_of_heat_capacity_that_carries_half_the_heat": 1.0}, "frequency_below_which_heat_is_carried_cm-1": {"50%": 91, "90%": 272}, "percent_of_heat_by_frequency_cm-1": {"0 to 50": 19, "50 to 100": 36, "100 to 150": 17, "150 to 200": 10, "200 to 250": 7, "250 to 300": 2, "300 to 350": 4, "over 350": 5}, "percent_of_heat_by_branch": {"1": 29, "2": 21, "3": 18, "4": 1, "5": 6, "6": 2, "7 to 36": 22}, "modes_that_carry_the_most_heat": [{"branch": 3, "at": "q = (0, 0, 1/7)", "equivalent_wavevectors": 2, "frequency_cm-1": 69, "speed_km_per_s": 8.6, "lifetime_ps": 32, "percent_of_heat": 6.1}, {"branch": 2, "at": "q = (1/7, 0, 0)", "equivalent_wavevectors": 4, "frequency_cm-1": 31, "speed_km_per_s": 4.1, "lifetime_ps": 59, "percent_of_heat": 4.7}, {"branch": 3, "at": "q = (1/7, 0, 1/7)", "equivalent_wavevectors": 8, "frequency_cm-1": 86, "speed_km_per_s": 7.8, "lifetime_ps": 7.9, "percent_of_heat": 4.0}, {"branch": 1, "at": "q = (1/7, 0, 1/7)", "equivalent_wavevectors": 8, "frequency_cm-1": 37, "speed_km_per_s": 3.7, "lifetime_ps": 32, "percent_of_heat": 3.7}, {"branch": 1, "at": "q = (1/7, 0, 0)", "equivalent_wavevectors": 4, "frequency_cm-1": 18, "speed_km_per_s": 2.5, "lifetime_ps": 110, "percent_of_heat": 3.2}, {"branch": 3, "at": "q = (1/7, 1/7, 1/7)", "equivalent_wavevectors": 8, "frequency_cm-1": 95, "speed_km_per_s": 7.4, "lifetime_ps": 6.1, "percent_of_heat": 2.5}, {"branch": 1, "at": "q = (0, 0, 1/7)", "equivalent_wavevectors": 2, "frequency_cm-1": 33, "speed_km_per_s": 4.1, "lifetime_ps": 49, "percent_of_heat": 2.1}, {"branch": 2, "at": "q = (0, 0, 1/7)", "equivalent_wavevectors": 2, "frequency_cm-1": 33, "speed_km_per_s": 4.1, "lifetime_ps": 49, "percent_of_heat": 2.1}], "heat_capacity_weighted_anharmonic_linewidth_percent_of_frequency": 3.1, "cubic_forces_at_classical_thermal_displacements_percent_of_harmonic": 17, "four_phonon_percent_of_heat_carrying_phonons_scattering": 9, "tunnelling_percent_of_conductivity": 10}, "structure": {"cell": {"a": 6.506, "c": 6.074}, "sites": [["Sn", "4a", 0, 0, 0], ["Ge", "4a", 0, 0, 0.497], ["O", "8b", 0, 0.1902, 0.2671], ["O", "8b", 0, 0.1944, 0.7327]], "relaxed_in": "r²SCAN", "starting_structure": "a calculated one from the Alexandria database"}, "ground_state": {"method": "r²SCAN", "program": "dft", "energy_above_hull_meV_per_atom": 50, "magnetic_order": "none"}, "notes_on_the_results": {"notes": ["The conductivity would be 9% higher without four-phonon scattering, and 1% higher in the relaxation-time approximation.", "Our own correction for the longest sound waves, which phono3py's mesh samples poorly, gives 13% of the conductivity.", "Tunnelling isn't calculated again for the mean values without four-phonon scattering, with one isotope of each element and in grains, but is held at 0.78 W/(m K).", "By the fitted force constants, the lowest optical mode at Γ is 131 cm⁻¹, moving the atoms mostly perpendicular to c, with 52% of its kinetic energy on Sn, 27% on Ge and 21% on O (15% on O2); and the lowest mode of the waves that double the cell, at the zone-boundary point q = (0, 0, 1), is 89 cm⁻¹, moving the atoms mostly perpendicular to c, with 69% of its kinetic energy on Sn, 21% on Ge and 10% on O.", "A separate calculation of its harmonic spectrum, by frozen waves, found no imaginary mode at its own wavevectors."]}, "run_times": {"this_property": ["Drawing of randomly displaced supercells: 2 s on 4 vCPUs (Intel Xeon).", "r²SCAN single point, 86 runs: from 8 s (48 atoms, 12 k-points) to 30 s (60 atoms, 36 k-points) on 16 vCPUs (AMD EPYC), summing to 17 min.", "r²SCAN single point, 36 runs: from 14 s (36 atoms, 12 k-points) to 28 s (36 atoms, 18 k-points) on 4 vCPUs (AMD EPYC), summing to 12 min.", "r²SCAN DFPT permittivity and Born charges with their ground state (12 atoms, 5×5×5 k-mesh, further k-points of its own for the field's response): 17 s on 16 vCPUs (AMD EPYC).", "phono3py and FourPhonon, phonon Boltzmann transport with three-phonon scattering and randomly sampled four-phonon processes, after a fit of force constants to given forces (12 atoms, 686 three-phonon q-points): 3.3 min on 16 vCPUs (AMD EPYC).", "Together these used 6.2 vCPU-hours."]}}